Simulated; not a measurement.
{"formula": "Au2Zn2Sb", "space_group": "I4/mmm", "property": "electric field gradients and quadrupole couplings", "method": {"name": "r²SCAN", "program": "dft", "known_error": "These runs use's own PAW data, which differ from the ground state's."}, "notes": ["The gradients are for atoms at rest. Vzz is the tensor's principal value of largest size. A coupling is the size of eQVzz/h, for the isotope's tabulated quadrupole moment Q (Stone, IAEA, INDC(NDS)-0833, 2021).", "Spin–orbit coupling is left out, which can move the gradients at and beside Au and Sb. In our tests it moved some heavy elements' by next to nothing, and Bi's in Bi₂Se₃ by over half."], "caution": "Some of these results are doubtful; see the notes after them.", "structure": {"cell": {"a": 3.822, "c": 12.862}, "sites": [["Au", "4e", 0, 0, 0.3895], ["Zn", "4d", 0, 0.5, 0.25], ["Sb", "2a", 0, 0, 0]], "relaxed_in": "r²SCAN", "starting_structure": "a calculated one from the Alexandria database"}, "values": {"sites": {"Au": {"Vzz_1e21_V_per_m2": -20.1, "asymmetry": 0.0, "Vzz_axis": "along c (towards a neighbouring Au)", "isotope": "197Au", "quadrupole_coupling_size_MHz": 266, "highest_NQR_line_MHz": 133}, "Zn": {"Vzz_1e21_V_per_m2": 0.48, "asymmetry": 0.0, "isotope": "67Zn", "quadrupole_coupling_size_MHz": 1.41, "highest_NQR_line_MHz": 0.422}, "Sb": {"Vzz_1e21_V_per_m2": -5.06, "asymmetry": 0.0, "isotope": "121Sb", "quadrupole_coupling_size_MHz": 66.4, "highest_NQR_line_MHz": 19.9}}}, "ground_state": {"method": "r²SCAN", "program": "dft", "energy_above_hull_meV_per_atom": 104, "magnetic_order": "none"}, "notes_on_the_results": {"notes": ["By Löwdin's projections in the DFT code, Au's d orbitals hold 9.71 electrons, and dxy + dx²−y² − (dxz + dyz)/2 − dz² is +0.02, with z along the axis of Vzz. These counts move charge from anions to cations, so they compare only between sites with like neighbours, and to about 0.03 electron. A positive imbalance makes Vzz more positive, but uneven p orbitals, which aren't counted, often outweigh it.", "The gradient at Au is less sure than the known error says. Those of linear gold(I) were 11 to 38% too small, and those of square-planar gold(III) up to 1.9 mm/s off, most of all where the measured one is near zero.", "At Zn and Sb, a coarser mesh of k-points may change the gradient by up to a quarter, or by 0.04 × 10²¹ V/m² where it is small."]}, "run_times": {"this_property": ["r²SCAN single point with electric field gradients (5 atoms, 3,969 k-points): 37 s on 4 vCPUs (Intel Xeon).", "r²SCAN single point with electric field gradients on a coarser k-mesh as a check (5 atoms, 1,944 k-points): 12 s on 4 vCPUs (Intel Xeon).", "r²SCAN single point (5 atoms, 972 k-points): 14 s on 4 vCPUs (AMD EPYC).", "Together these used 4.2 vCPU-minutes."]}}